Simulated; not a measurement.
{"formula": "Sc3Ni2Ir", "space_group": "P4/mmm", "property": "Bader charges", "method": {"name": "r²SCAN, with Bader's analysis of the density", "program": "our DFT code", "known_error": "In our tests on over 100 crystals, our DFT code's and VASP's mean charges of an element differed by 0.01 e in the median, and by about 0.3 e at most, in perchlorates, where our DFT code's match a calculation with all the electrons."}, "notes": ["Sites are numbered by element in the order of the structure's list, and are given only where an element's atoms differ by 0.05 e or more.", "A Bader charge is not an oxidation state: in a salt it's usually smaller, and in an alloy it also counts how the atoms share the space.", "Our own script averages the atoms' charges, and gives any maximum of the density on a bond between two like atoms of a non-metal or metalloid to those atoms.", "Electrons between the atoms, as in an electride, count as an atom's unless the density has a maximum there.", "The values leave out spin–orbit coupling."], "caution": "The crystal's structure or ground state is in some doubt; see the notes after the results.", "structure": {"cell": {"a": 3.152, "c": 9.627}, "sites": [["Sc", "1a", 0, 0, 0], ["Sc", "2g", 0, 0, 0.3284], ["Ni", "2h", 0.5, 0.5, 0.1629], ["Ir", "1d", 0.5, 0.5, 0.5]], "relaxed_in": "r²SCAN", "starting_structure": "a calculated one from the Alexandria database"}, "values": {"mean_charges_e": {"Sc": 1.54, "Ni": -1.41, "Ir": -1.79}, "charges_of_unlike_sites_e": {"Sc1": 1.49, "Sc2": 1.56}, "mean_basin_volumes_Å3": {"Sc": 10.4, "Ni": 20.1, "Ir": 24.4}}, "ground_state": {"method": "r²SCAN", "program": "our DFT code", "energy_above_hull_meV_per_atom": 18, "magnetic_order": "none"}, "notes_on_the_results": {"notes": ["The remaining notes are on the crystal's structure and ground state.", "Another structure of this formula, one from Alexandria in space group P-3m1, lies 15 meV per atom below the crystal."]}, "run_times": {"this_property": ["Our DFT code, r²SCAN single point with Bader charges (6 atoms, 968 k-points): 25 s on 4 vCPUs (Intel Xeon)."]}}